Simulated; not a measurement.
{"formula": "NbTeO5", "space_group": "P1", "property": "band gap", "method": {"name": "HSE06, without phonons or spin–orbit coupling, but for the values that name the coupling", "program": "dft", "known_error": "In our tests on 25 oxides of early transition metals to which it gave 2 to 4 eV, HSE06 missed the measured gap, mostly an edge of absorption, by 0.4 eV on average, and was usually too wide."}, "notes": ["HSE06's band edges were sought on its k-mesh, at points where the ground state's bands lie at or near their edges, and where its own levels pointed to a narrower gap. So a place that symmetry doesn't fix is usually taken from those bands, and is only rough.", "The change that spin–orbit coupling makes to the gap is from HSE06 made self-consistent with it.", "Coordinates of k are in the reciprocal axes of the conventional cell."], "values": {"band_gap_eV": 3.35, "gap_type": "direct", "valence_top_at": "near k = (0.43, 0.37, 0.64)", "conduction_bottom_at": "near k = (0.43, 0.37, 0.64)", "least_direct_gap_eV": 3.35, "band_gap_with_spin_orbit_eV": 3.3, "least_direct_gap_with_spin_orbit_eV": 3.3}, "structure": {"cell": {"a": 4.837, "b": 5.537, "c": 7.331, "alpha": 69.87, "beta": 73.61, "gamma": 76.8}, "sites": [["Nb", "1a", 0, 0, 0], ["Nb", "1a", 0.0194, 0.0075, 0.5024], ["Te", "1a", 0.5005, 0.5027, 0.2805], ["Te", "1a", 0.5428, 0.4805, 0.784], ["O", "1a", 0.0648, 0.9125, 0.2602], ["O", "1a", 0.2626, 0.2513, 0.8922], ["O", "1a", 0.2608, 0.7382, 0.8943], ["O", "1a", 0.3641, 0.0966, 0.4778], ["O", "1a", 0.408, 0.6025, 0.5414], ["O", "1a", 0.6756, 0.3312, 0.0331], ["O", "1a", 0.6836, 0.7993, 0.1109], ["O", "1a", 0.8244, 0.7069, 0.6806], ["O", "1a", 0.8278, 0.1801, 0.7341], ["O", "1a", 0.8626, 0.3413, 0.3475]], "relaxed_in": "r²SCAN", "starting_structure": "a calculated one from the Alexandria database"}, "ground_state": {"method": "r²SCAN", "program": "dft", "energy_above_hull_meV_per_atom": 51, "band_gap_eV": 2.53, "band_gap_with_spin_orbit_eV": 2.48, "magnetic_order": "none"}, "run_times": {"this_property": ["HSE06 single point with band energies, 2 runs (14 atoms): 15 s (24 k-points, bands at 2 k-points) and 37 s (60 k-points, bands at 9 k-points) on 16 vCPUs (AMD EPYC).", "HSE06+SOC single point with band energies (14 atoms, 24 k-points, bands at 2 k-points): 75 s on 16 vCPUs (AMD EPYC).", "Together these used 34 vCPU-minutes."]}}